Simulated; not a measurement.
{"formula": "SiC", "crystal": "3C-SiC", "space_group": "F-43m", "property": "how much a point defect lowers the lattice thermal conductivity", "of": {"defect": "P between the atoms", "charge": 5, "unpaired_electrons": 0, "masses_amu": {"P": 31.0}, "1e20_per_cm3_as_percent_of_the_atoms": 0.1}, "series": ["Defects between the atoms in 3C-SiC, at a charge of +5, as scatterers of heat", "P between the atoms in 3C-SiC, at each charge, as a scatterer of heat", "P between the atoms in different crystals, at a charge of +5, as a scatterer of heat"], "method": {"programs": "VASP 6.6.1 for the forces, phono3py 4.13 for three-phonon scattering and the Boltzmann equation, FourPhonon 1.3 for four-phonon scattering, and our own scripts for the sum over the three lowest branches, isotope scattering (by Tamura's formula), relaxations, force constants and T-matrix", "steps": ["The defect's spin and starting structure were taken from a separate search of ours in VASP, among several structures.", "It was relaxed in r²SCAN in supercells of 64 and 216 sites, and from r²SCAN's structure in HSE06 and in PBEsol in 64, each at that method's own lattice constants, in a uniform background charge. Since one k-point can distort a defect in the small supercell, r²SCAN relaxed it there with 4 symmetric ones, and the force that one alone then leaves was taken out of the other two methods' relaxations. Its distances and stretching constants are given for the large supercell in r²SCAN, and for the small one in the other two.", "In each of those, force constants were calculated for the guest and its first neighbours, and for any far-moved or spin-bearing atoms and their neighbours, by moves of ±0.02 Å, with symmetry used for equivalent atoms. In r²SCAN's small supercell that was done for the nearest 20 atoms, out to about the second neighbours, and every method takes the outer ones' part from there. HSE06 and PBEsol take the change from the small supercell to the large one from r²SCAN. Further out, to about 8 Å, the change in the force constants comes from the defect's strain and the pure crystal's third-order constants.", "Each phonon's rate of scattering is the T-matrix's, which holds to all orders for one defect in an endless crystal (after Mingo and others, 2010). It's averaged over the defect's orientations, multiplied by the concentration, and added to the phonon's other rates. A rate that is given for a frequency is a weighted mean over the phonons within about 12% of it, each scaled to it as the fourth power (or within about 20% and as the square, for the pure crystal's). So near a sharp resonance it can be far from the rate at that very frequency. Mass and bonds interfere, so their separate parts don't add up to the whole. A resonance here is a frequency at which one scattering channel's phase shift rises through an odd multiple of π/2, where that channel scatters as strongly as it can. It may be sharp or very broad, and is counted only if the shift goes on by at least 0.1π before it falls back. The shifts are found with the crystal's spectrum smoothed over about 0.2% of its highest frequency, so a resonance that needs a sharper feature of that spectrum, such as a flat band's edge, isn't counted. In 200 tests on coarser grids of frequencies and wavevectors, 96% gave the same result within 3%. In the others the lowest resonance moved by up to 60%, or was found on only one grid.", "The pure crystal was relaxed in each method, at 0 K and with no thermal expansion. HSE06's was relaxed in r²SCAN with the hybrid's change in the forces and stress added, as found in a supercell of 64 atoms.", "Its harmonic force constants come from moving each atom by ±0.02 Å, in r²SCAN in a supercell of 216 atoms. HSE06's and PBEsol's are those, plus the method's own difference from r²SCAN in 64 atoms. Each supercell has one k-point, away from Γ, and a cutoff of 420 eV. The dipoles' long-range part has VASP's Born charges in PBEsol, and the electronic permittivity in r²SCAN from our DFT code. It's multiplied by 1.02 in HSE06 and 0.92 in PBEsol, as fitted to their distant force constants.", "Its third- and fourth-order constants were fitted to the forces in small, randomly shaken supercells, in r²SCAN and in PBEsol. HSE06 has no fit of its own. It takes r²SCAN's, with the third order multiplied by 1.02, the ratio of the two methods' cubic forces in one shaken supercell.", "The conductivity is the lattice's alone, with three-phonon, four-phonon and natural isotope scattering, and is a mean over directions unless one is named. Relaxation times were summed over a mesh of 29,791 wavevectors, except in the three lowest branches, which our own script summed over 6,000 distinct ones that crowd towards Γ. There the three- and four-phonon rates are interpolated, with the three-phonon ones near Γ calculated on meshes two and four times as fine. For longer waves than were calculated, both are taken to fall as the square of the frequency. What the full solution of the Boltzmann equation adds to the relaxation times' result was taken from a mesh of 9,261 wavevectors, and the tunnelling between branches was added."], "known_error": "This method missed our pass mark against measurements at 300 K. For 11 impurities that give few free carriers, r²SCAN's added thermal resistivity is typically off by a factor of 1.6, either way, where the mark was 1.5. The worst three are off by 2.5 to 3, and the conductivity itself typically by 22%. Of 21 pairs of their samples that differ clearly, 15 are in the right order. A twelfth impurity gave no result. No interstitial is in that check. It's much worse for dopants that give free carriers. For five in Si, 3C-SiC and GaN, the measured added resistivity is typically four times r²SCAN's, and can be far more, probably because the carriers' own scattering is left out. So these values aren't those of a crystal with that many free carriers. The change in the force constants is cut off beyond the nearest atoms, in every method alike. Against r²SCAN's own forces for a frozen sound wave, on ten dopants, that put the bonds' part of the scattering off by about 10% in the middle of the acoustic band, and by a typical factor of 1.5 (2.7 at worst) at the lowest frequencies tested, either way. Against published calculations of 12 defects, r²SCAN's added resistivity is within 40% for nine. For three shallow dopants it's about two to four times smaller than theirs, which we haven't explained."}, "results": {"r²SCAN": {"mean_conductivity_at_300_K_without_free_carriers_W_per_m_K": {"pure": 477, "1e17 per cm³": 476, "1e18 per cm³": 466, "1e19 per cm³": 399, "1e20 per cm³": 235, "1e21 per cm³": 95.0}, "defects_per_cm3_that_lower_it_by": {"a tenth": 5.1e+18, "half": 9.6e+19}, "with_1e20_defects_per_cm3": {"fall_at_300_K_percent": 51, "added_thermal_resistivity_at_300_K_m_K_per_kW": 2.2, "conductivity_at_300_K_with_part_of_the_scattering_W_per_m_K": {"the change of the bonds alone, as if the guest had no mass": 246}, "other_conductivities_W_per_m_K": {"at 200 K": {"pure": 921, "with_defects": 375}, "at 400 K": {"pure": 317, "with_defects": 176}, "at 600 K": {"pure": 190, "with_defects": 121}, "with boundaries that limit free paths to 20 nm, at 300 K": {"pure": 37.9, "with_defects": 25.8}, "with boundaries that limit free paths to 100 nm, at 300 K": {"pure": 115, "with_defects": 55.2}, "with boundaries that limit free paths to 1000 nm, at 300 K": {"pure": 282, "with_defects": 113}}, "below_which_half_of_the_heat_is_carried_by_relaxation_times_at_300_K": {"frequency_THz": {"pure": 5.7}, "free_path_nm": {"pure": 470}}, "mean_scattering_rates_of_phonons_at_300_K_per_ns": {"2 THz": {"by_the_defects": 0.21, "by_their_bonds_alone": 0.13}, "3 THz": {"by_the_defects": 1.2, "by_their_bonds_alone": 0.78, "in_the_pure_crystal": 9.2}, "4 THz": {"by_the_defects": 4.1, "by_their_bonds_alone": 2.9, "in_the_pure_crystal": 8.1}, "6 THz": {"by_the_defects": 29, "by_their_bonds_alone": 24, "in_the_pure_crystal": 25}, "8 THz": {"by_the_defects": 190, "by_their_bonds_alone": 170, "in_the_pure_crystal": 28}, "12 THz": {"by_the_defects": 220, "by_their_bonds_alone": 240, "in_the_pure_crystal": 100}}}, "lowest_resonance": {"frequency_THz": 7.7}, "the_guest's_neighbours": [{"to": "2 C", "distance_Å": 1.75, "stretching_constant_eV_per_Å2": 14.2}, {"to": "2 C", "distance_Å": 1.91, "stretching_constant_eV_per_Å2": 4.1}, {"to": "1 Si", "distance_Å": 2.4, "stretching_constant_eV_per_Å2": 8.4}], "principal_stiffnesses_against_moving_that_atom_alone_eV_per_Å2": {"P": [19.1, 32.9, 35.7]}}, "HSE06": {"mean_conductivity_at_300_K_without_free_carriers_W_per_m_K": {"pure": 517, "1e17 per cm³": 516, "1e18 per cm³": 504, "1e19 per cm³": 429, "1e20 per cm³": 248, "1e21 per cm³": 99.0}, "defects_per_cm3_that_lower_it_by": {"a tenth": 4.9e+18, "half": 8.8e+19}, "with_1e20_defects_per_cm3": {"fall_at_300_K_percent": 52, "added_thermal_resistivity_at_300_K_m_K_per_kW": 2.1, "conductivity_at_300_K_with_part_of_the_scattering_W_per_m_K": {"the change of the bonds alone, as if the guest had no mass": 259}, "other_conductivities_W_per_m_K": {"at 200 K": {"pure": 986, "with_defects": 391}, "at 400 K": {"pure": 344, "with_defects": 186}, "at 600 K": {"pure": 207, "with_defects": 128}, "with boundaries that limit free paths to 20 nm, at 300 K": {"pure": 39.1, "with_defects": 26.6}, "with boundaries that limit free paths to 100 nm, at 300 K": {"pure": 121, "with_defects": 57.4}, "with boundaries that limit free paths to 1000 nm, at 300 K": {"pure": 305, "with_defects": 119}}, "below_which_half_of_the_heat_is_carried_by_relaxation_times_at_300_K": {"frequency_THz": {"pure": 5.8}, "free_path_nm": {"pure": 510}}, "mean_scattering_rates_of_phonons_at_300_K_per_ns": {"2 THz": {"by_the_defects": 0.2, "by_their_bonds_alone": 0.12}, "3 THz": {"by_the_defects": 1.1, "by_their_bonds_alone": 0.74, "in_the_pure_crystal": 8.5}, "4 THz": {"by_the_defects": 3.9, "by_their_bonds_alone": 2.8, "in_the_pure_crystal": 7.4}, "6 THz": {"by_the_defects": 28, "by_their_bonds_alone": 24, "in_the_pure_crystal": 22}, "8 THz": {"by_the_defects": 180, "by_their_bonds_alone": 170, "in_the_pure_crystal": 28}, "12 THz": {"by_the_defects": 220, "by_their_bonds_alone": 250, "in_the_pure_crystal": 91}}}, "lowest_resonance": {"frequency_THz": 7.7}, "the_guest's_neighbours": [{"to": "2 C", "distance_Å": 1.75, "stretching_constant_eV_per_Å2": 15.0}, {"to": "2 C", "distance_Å": 1.89, "stretching_constant_eV_per_Å2": 5.6}, {"to": "1 Si", "distance_Å": 2.39, "stretching_constant_eV_per_Å2": 9.2}], "principal_stiffnesses_against_moving_that_atom_alone_eV_per_Å2": {"P": [20.2, 34.7, 37.1]}}, "PBEsol": {"mean_conductivity_at_300_K_without_free_carriers_W_per_m_K": {"pure": 463, "1e17 per cm³": 462, "1e18 per cm³": 452, "1e19 per cm³": 385, "1e20 per cm³": 220, "1e21 per cm³": 87.5}, "defects_per_cm3_that_lower_it_by": {"a tenth": 5.1e+18, "half": 8.6e+19}, "with_1e20_defects_per_cm3": {"fall_at_300_K_percent": 52, "added_thermal_resistivity_at_300_K_m_K_per_kW": 2.4, "conductivity_at_300_K_with_part_of_the_scattering_W_per_m_K": {"the change of the bonds alone, as if the guest had no mass": 230}, "other_conductivities_W_per_m_K": {"at 200 K": {"pure": 892, "with_defects": 348}, "at 400 K": {"pure": 306, "with_defects": 164}, "at 600 K": {"pure": 182, "with_defects": 113}, "with boundaries that limit free paths to 20 nm, at 300 K": {"pure": 37.5, "with_defects": 25.3}, "with boundaries that limit free paths to 100 nm, at 300 K": {"pure": 113, "with_defects": 53.8}, "with boundaries that limit free paths to 1000 nm, at 300 K": {"pure": 279, "with_defects": 110}}, "below_which_half_of_the_heat_is_carried_by_relaxation_times_at_300_K": {"frequency_THz": {"pure": 5.5}, "free_path_nm": {"pure": 510}}, "mean_scattering_rates_of_phonons_at_300_K_per_ns": {"2 THz": {"by_the_defects": 0.24, "by_their_bonds_alone": 0.15, "in_the_pure_crystal": 2.6}, "3 THz": {"by_the_defects": 1.4, "by_their_bonds_alone": 0.92, "in_the_pure_crystal": 8.7}, "4 THz": {"by_the_defects": 5.0, "by_their_bonds_alone": 3.7, "in_the_pure_crystal": 7.2}, "6 THz": {"by_the_defects": 41, "by_their_bonds_alone": 35, "in_the_pure_crystal": 25}, "8 THz": {"by_the_defects": 210, "by_their_bonds_alone": 190, "in_the_pure_crystal": 32}, "12 THz": {"by_the_defects": 220, "by_their_bonds_alone": 260, "in_the_pure_crystal": 100}}}, "lowest_resonance": {"frequency_THz": 7.3}, "the_guest's_neighbours": [{"to": "2 C", "distance_Å": 1.76, "stretching_constant_eV_per_Å2": 14.4}, {"to": "2 C"}, {"to": "1 Si", "distance_Å": 2.4, "stretching_constant_eV_per_Å2": 8.6}], "principal_stiffnesses_against_moving_that_atom_alone_eV_per_Å2": {"P": [17.9, 31.7, 34.8]}}}, "structure": {"host": {"cell_in_Å": {"r²SCAN": {"a": 4.354}, "HSE06": {"a": 4.344}, "PBEsol": {"a": 4.358}}, "sites_in_r²SCAN": [["Si", "4a", 0.0, 0.0, 0.0], ["C", "4c", 0.25, 0.25, 0.25]], "starting_structure": "a measured one from the Crystallography Open Database"}, "the_guest's_place_in_r²SCAN_as_fractions_of_the_cell": [0.5, 0.0, 0.543], "nearby_atoms_in_r²SCAN_in_Å_from_the_guest_with_x_along_a_and_y_in_the_plane_of_a_and_b": [["P", 0.0, 0.0, 0.0], ["C", -1.06, -1.06, 0.9], ["C", 1.06, 1.06, 0.9], ["C", -1.01, 1.02, -1.25], ["C", 1.02, -1.01, -1.25], ["Si", 0.0, 0.0, -2.4], ["Si", -2.2, 0.03, 2.03], ["Si", -0.03, 2.2, 2.03], ["Si", 0.03, -2.2, 2.03], ["Si", 2.2, -0.03, 2.03], ["Si", -2.2, -2.2, -0.18], ["Si", 2.2, 2.2, -0.18], ["Si", -2.23, 2.23, -0.13], ["Si", 2.23, -2.23, -0.13], ["Si", -2.4, -0.03, -2.36], ["Si", 0.03, 2.4, -2.36], ["Si", -0.03, -2.4, -2.36], ["Si", 2.4, 0.03, -2.36]]}, "notes": {"on all the methods": ["These values are for this defect alone, spread at random, with no clusters or precipitates. The higher concentrations may be far more than the crystal can dissolve.", "A charged defect comes with free carriers or with other defects that balance its charge, and their own scattering is left out, as is any heat that carriers conduct. For a shallow dopant, the free carriers can scatter more than the dopant does.", "The charge's pull on the ions is included only within the supercell. In 16 tests in r²SCAN, carrying it on to 11 Å by Coulomb's law typically raised the added resistivity by about 10% (from −4 to +21%), so it's probably a little low here, unless other charges screen that pull. The rates at the lowest frequencies typically rose by half, and at most nearly threefold, while some others fell. In 56 more tests it moved the lowest resonance by over 10% in about a tenth, and at most by a factor of two.", "Spin–orbit coupling is left out.", "In r²SCAN, the added resistivity at 1e20 per cm³ changes by 4.6% without the finest mesh of wavevectors, by relaxation times, and by 1.8% if the second neighbours' own force constants come from the strain alone.", "The pure crystal's own force constants and scattering rates were calculated once beforehand, in 93 core-hours, which the runs below leave out.", "VASP prints its BRMIX warning once in a charged cell's first, rough run, since that starts from neutral atoms' density. That one is harmless."]}, "run_times": ["r²SCAN relaxation in VASP, 2 runs (65 to 217 atoms): 336 to 1,483 s each on 32 vCPUs (AMD EPYC).", "r²SCAN relaxation in VASP (65 atoms): 52 s on 16 vCPUs (AMD EPYC).", "r²SCAN force constants in VASP (65 atoms): 963 s on 16 vCPUs (Intel Xeon).", "the change in the force constants, and the supercell's stability, 8 runs: 1 to 2 s each on 4 vCPUs (AMD EPYC, Intel Xeon).", "r²SCAN force constants in VASP, 5 runs (217 atoms): 678 to 1,097 s each on 32 vCPUs (AMD EPYC, Intel Xeon).", "the T-matrix, and the Boltzmann equation in phono3py, 3 runs: 271 to 357 s each on 16 vCPUs (AMD EPYC, Intel Xeon).", "the scattering's phase shifts, for any resonances, 3 runs: 52 to 95 s each on 16 vCPUs (AMD EPYC, Intel Xeon).", "HSE06 relaxation in VASP (65 atoms): 259 s on 16 vCPUs (Intel Xeon).", "HSE06 force constants in VASP (65 atoms): 1,134 s on 16 vCPUs (AMD EPYC).", "PBEsol relaxation in VASP (65 atoms): 99 s on 16 vCPUs (AMD EPYC).", "PBEsol force constants in VASP (65 atoms): 298 s on 16 vCPUs (AMD EPYC)."]}